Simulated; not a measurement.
{"formula": "Rh(Se2O5)(SeO4)", "space_group": "Cc", "property": "effective masses", "method": {"name": "r²SCAN without spin–orbit coupling or phonons, as the bare bands' conductivity masses, averaged over each edge's carriers at 300 K", "program": "The DFT code and BoltzTraP2 26.3.1"}, "notes": ["A carrier's mass is the harmonic mean over directions.", "The distance to the next band is the least at one k-point, among the states within 0.1 eV of the edge.", "A density-of-states mass is that of one band with both spins which would hold as many carriers.", "The moments are held in their order, which a real crystal may have lost at 300 K. Another order, even of nearly the same energy, can halve or double a heavy mass.", "Coordinates of k are in the reciprocal axes of the conventional cell.", "The remaining notes are on the crystal's structure and ground state.", "r²SCAN can choose the wrong magnetic order, or give one to a crystal that really has none."], "caution": "Some of these results are doubtful; see the notes after them.", "structure": {"cell": {"a": 13.481, "b": 6.633, "c": 9.297, "beta": 119.03}, "sites": [["Rh", "4a", 0, 0.2031, 0], ["Se", "4a", 0.1043, 0.4531, 0.7882], ["Se", "4a", 0.2592, 0.0274, 0.2963], ["Se", "4a", 0.3675, 0.3802, 0.719], ["O", "4a", 0.018, 0.2806, 0.8017], ["O", "4a", 0.0233, 0.4781, 0.0833], ["O", "4a", 0.1427, 0.3647, 0.418], ["O", "4a", 0.1655, 0.1216, 0.1097], ["O", "4a", 0.2116, 0.3357, 0.7927], ["O", "4a", 0.3373, 0.2436, 0.3575], ["O", "4a", 0.3513, 0.1085, 0.732], ["O", "4a", 0.4554, 0.4245, 0.9252], ["O", "4a", 0.4824, 0.3728, 0.6883]], "relaxed_in": "r²SCAN", "starting_structure": "a calculated one from the Alexandria database"}, "values": {"electron_mass_mₑ": 9.2, "electron_masses_by_direction_mₑ": {"at 3° from c": 6.1, "along b": 9.0, "at 3° from the normal to the bc plane": 20}, "electron_density_of_states_mass_mₑ": 9.4, "effective_density_of_conduction_states_at_300_K_per_cm3": 7.3e+20, "conduction_bottom_at": "zone-boundary point k = (0.5, 0.5, −0.5)", "distance_to_the_next_conduction_band_of_its_spin_eV": 0.0, "distance_to_the_conduction_bottom_of_the_other_spin_eV": 1.6, "hole_mass_mₑ": 3.5, "hole_masses_by_direction_mₑ": {"at 9° from the normal to the bc plane": 2.1, "at 9° from c": 3.2, "along b": 15}, "hole_density_of_states_mass_mₑ": 5.4, "effective_density_of_valence_states_at_300_K_per_cm3": 3.1e+20, "valence_top_at": "near k = (0.42, 0.04, −0.29)", "distance_to_the_next_valence_band_of_its_spin_eV": 0.1, "distance_to_the_valence_top_of_the_other_spin_eV": 0.12}, "ground_state": {"method": "r²SCAN", "program": "dft", "energy_above_hull_meV_per_atom": 82, "magnetic_order": "ferromagnetic"}, "notes_on_the_results": {"notes": ["The valence band comes within 0.02 eV of its top at the zone-boundary point k = (0.5, 0.5, −0.5) too.", "HSE06 puts the valence top at Γ, so the holes' masses may differ from these.", "The gap of these bands, 0.30 eV, is well under HSE06's, 1.45, but HSE06 can overstate the gaps of such compounds, so either may be the nearer.", "The real crystal may be a metal, without these band edges.", "The remaining notes are on the crystal's structure and ground state.", "Without a U, the gap in r²SCAN of a compound with moments on an open d shell can be several times too narrow.", "The ground state leaves out spin–orbit coupling, which is strong on Rh, and can change or remove the moments, and with them the order and any gap."], "on_the_method": {"known_error": "We have no test on magnets or on bands as narrow as its electrons' and holes', whose masses depend strongly on the functional, and whose real carriers often hop as small polarons."}}, "run_times": {"this_property": ["r²SCAN single point with band energies, 7 runs (26 atoms, 144 k-points, spin-polarised): from 45 s (bands at 1 k-point) to 3.9 min (bands at 320 k-points) on 16 vCPUs (AMD EPYC), summing to 16 min.", "BoltzTraP2, band interpolation and Boltzmann transport (26 atoms, 9 bands, 683 irreducible k-points): 29 s on 4 vCPUs (Intel Xeon).", "Together these used 4.2 vCPU-hours."]}}